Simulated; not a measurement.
{"formula": "P2O5", "space_group": "Fdd2", "property": "phonon spectrum", "method": {"name": "harmonic phonons by finite displacements in r²SCAN", "program": "The DFT code for the forces and phonopy 4.13 for the dynamical matrices, with our own scripts for the force constants, their interpolation and the sums", "known_error": "In our tests of r²SCAN on insulators without moments, the highest optical frequency at Γ, without any longitudinal shift, was typically 1.3% from the measured one (91 crystals) and the entropy at 298 K 1.2% (62), with nine in ten within about 6 and 4%, but one soft polar mode was 30% too low. Those tests had phonopy's usual interpolation, and not this one, which hasn't been tested against measurement. It's least sure for the softest sound waves, which it can make too stiff or too soft, and so for the displacements, above all in layers, chains or molecules."}, "notes": ["The force constants are from frozen waves at 5 distinct wavevectors, on a superlattice that is at least 9 Å across. One further wave was calculated apart, and the interpolation doesn't use it.", "The LO–TO splitting is from Born charges and ε∞ found by perturbation theory with r²SCAN.", "The optical frequencies at Γ are without the shift of the longitudinal modes.", "On a superlattice under 10 Å across the displacements may be off by 5% or more, since it has few of the long waves on which they rest.", "The sums over the modes are given whether or not the crystal survives to each temperature, and leave out anharmonicity and thermal expansion.", "An instability between the calculated wavevectors could be missed, as could a weak one to a uniform strain.", "The Debye temperature is that of a Debye spectrum with the same mean frequency, and can lie far from the usual one, which rests on the sound waves.", "Wavevectors q are in the reciprocal axes of the conventional cell. After ≡ comes the shortest equivalent one.", "The remaining notes are on the crystal's structure and ground state.", "A real form can lie above another if it is made at high pressure or temperature. DFT can also misrank two forms, as r²SCAN puts rutile above anatase, and hcp Co above bcc.", "The gap in r²SCAN is typically 20 to 30% too narrow, by our tests."], "structure": {"cell": {"a": 8.137, "b": 16.367, "c": 5.321}, "sites": [["P", "16b", 0.0802, 0.0753, 0], ["O", "8a", 0, 0, 0.1431], ["O", "16b", 0.071, 0.3637, 0.4746], ["O", "16b", 0.0842, 0.3062, 0.0188]], "relaxed_in": "r²SCAN", "starting_structure": "a calculated one from the Materials Project"}, "values": {"has_imaginary_modes": false, "highest_frequency_cm-1": 1410, "optical_frequencies_at_gamma_cm-1": [85, 129, 131, 136, 146, 152, 158, 208, 232, 239, 286, 318, 345, 356, 399, 439, 445, 456, 479, 497, 520, 527, 581, 669, 693, 760, 793, 815, 817, 904, 943, 947, 1071, 1118, 1164, 1340, 1348, 1352, 1362], "highest_longitudinal_frequency_at_gamma_cm-1": 1410, "frequencies_at_zone_boundary_cm-1": {"q = (0, 1, 0)": [41, 41, 81, 81, 127, 127, 147, 147, 179, 179, 187, 187, 261, 261, 341, 341, 371, 371, 455, 455, 481, 481, 515, 515, 559, 559, 681, 681, 789, 789, 811, 811, 944, 944, 1071, 1071, 1149, 1149, 1350, 1350, 1358, 1358], "q = (1/2, 1/2, 1/2)": [58, 78, 95, 116, 124, 131, 153, 164, 179, 186, 224, 233, 258, 302, 325, 338, 360, 400, 410, 435, 461, 479, 513, 523, 542, 555, 680, 719, 720, 798, 806, 825, 908, 944, 985, 1123, 1127, 1138, 1343, 1349, 1357, 1395], "q = (1, 0, 0)": [85, 85, 103, 103, 139, 139, 177, 177, 190, 190, 259, 259, 300, 300, 317, 317, 376, 376, 398, 398, 496, 496, 513, 513, 558, 558, 692, 692, 744, 744, 823, 823, 914, 914, 1105, 1105, 1135, 1135, 1350, 1350, 1362, 1362], "q = (0, 0, 1) ≡ (1, 1, 0)": [95, 95, 108, 108, 125, 125, 154, 154, 222, 222, 233, 233, 293, 293, 336, 336, 369, 369, 426, 426, 461, 461, 532, 532, 549, 549, 712, 712, 726, 726, 826, 826, 911, 911, 1107, 1107, 1133, 1133, 1351, 1351, 1360, 1360]}, "dispersion_cm-1": {"(ζ, 0, 0)": {"ζ = 0": [0, 0, 0, 86, 129, 132, 136, 146, 152, 158, 208, 232, 239, 286, 331, 345, 356, 399, 439, 445, 479, 497, 516, 520, 534, 581, 679, 693, 760, 793, 815, 817, 904, 947, 1045, 1118, 1121, 1164, 1340, 1352, 1362, 1369], "ζ = 1/2*": [64, 64, 93, 104, 115, 150, 153, 163, 195, 196, 216, 241, 251, 281, 330, 342, 343, 386, 430, 436, 486, 505, 508, 522, 548, 554, 672, 709, 726, 788, 822, 825, 906, 933, 1065, 1126, 1127, 1143, 1343, 1352, 1358, 1368], "ζ = 1": [85, 85, 103, 103, 139, 139, 177, 177, 190, 190, 259, 259, 300, 300, 317, 317, 376, 376, 398, 398, 496, 496, 513, 513, 558, 558, 692, 692, 744, 744, 823, 823, 914, 914, 1105, 1105, 1135, 1135, 1350, 1350, 1362, 1362]}, "(0, ζ, 0)": {"ζ = 0": [0, 0, 0, 85, 129, 131, 136, 146, 152, 158, 214, 232, 239, 286, 318, 355, 356, 399, 444, 456, 477, 479, 520, 527, 529, 581, 669, 693, 760, 803, 815, 817, 943, 947, 1070, 1071, 1133, 1164, 1348, 1351, 1352, 1362], "ζ = 1/2*": [20, 35, 70, 78, 125, 130, 138, 147, 153, 167, 204, 223, 244, 275, 338, 348, 349, 394, 446, 458, 478, 480, 517, 522, 540, 575, 672, 690, 769, 803, 812, 814, 943, 946, 1070, 1071, 1138, 1160, 1349, 1351, 1354, 1361], "ζ = 1": [41, 41, 81, 81, 127, 127, 147, 147, 179, 179, 187, 187, 261, 261, 341, 341, 371, 371, 455, 455, 481, 481, 515, 515, 559, 559, 681, 681, 789, 789, 811, 811, 944, 944, 1071, 1071, 1149, 1149, 1350, 1350, 1358, 1358]}, "(0, 0, ζ)": {"ζ = 0": [0, 0, 0, 85, 130, 131, 136, 146, 152, 158, 208, 232, 239, 286, 318, 345, 356, 421, 439, 445, 456, 479, 497, 521, 527, 581, 669, 711, 760, 793, 815, 827, 904, 943, 999, 1071, 1118, 1164, 1340, 1348, 1352, 1410], "ζ = 1/2*": [49, 86, 87, 104, 142, 145, 145, 165, 210, 211, 212, 240, 252, 262, 314, 327, 356, 422, 431, 440, 453, 479, 509, 525, 531, 548, 674, 705, 739, 779, 827, 828, 906, 935, 1019, 1077, 1130, 1147, 1343, 1351, 1361, 1394], "ζ = 1": [95, 95, 108, 108, 125, 125, 154, 154, 222, 222, 233, 233, 293, 293, 336, 336, 369, 369, 426, 426, 461, 461, 532, 532, 549, 549, 712, 712, 726, 726, 826, 826, 911, 911, 1107, 1107, 1133, 1133, 1351, 1351, 1360, 1360]}}, "density_of_states": {"bin_width_cm-1": 100, "percent_of_modes": [7, 16, 10, 10, 10, 10, 3, 6, 5, 5, 3, 6, 0, 9, 0]}, "mean_frequency_cm-1": 569, "mean_frequency_by_element_cm-1": {"P": 631, "O": 544}, "debye_temperature_of_the_mean_frequency_K": 1092, "widest_gap_cm-1": 176, "branch_groups": [{"branches": 26, "range_cm-1": [0, 581], "kinetic_energy_percent": {"O": 76, "P": 24}}, {"branches": 6, "range_cm-1": [669, 828], "kinetic_energy_percent": {"P": 53, "O": 47}}, {"branches": 2, "range_cm-1": [904, 947], "kinetic_energy_percent": {"O": 80, "P": 20}}, {"branches": 4, "range_cm-1": [984, 1164], "kinetic_energy_percent": {"O": 84, "P": 16}}, {"branches": 4, "range_cm-1": [1340, 1410], "kinetic_energy_percent": {"O": 60, "P": 40}}], "zero_point_energy_meV_per_atom": 105.8, "vibrational_free_energy_meV_per_atom": {"50 K": 106, "100 K": 104, "200 K": 97, "298 K": 85, "600 K": 17, "1000 K": -122}, "vibrational_entropy_J_per_K_mol_atoms": {"50 K": 1.1, "100 K": 4.0, "200 K": 9.8, "298 K": 15.0, "600 K": 27.5, "1000 K": 38.7}, "isochoric_heat_capacity_J_per_K_mol_atoms": {"50 K": 2.4, "100 K": 6.0, "200 K": 11.2, "298 K": 14.8, "600 K": 20.6, "1000 K": 23.1}, "isochoric_specific_heat_at_298_K_J_per_g_K": 0.73, "mean_on_site_force_constant_N_per_m": {"P": 1025, "O": 427}, "rms_displacement_along_one_axis_at_298_K_Å": {"P": 0.087, "O": 0.115}, "rms_displacement_along_one_axis_at_0_K_Å": {"P": 0.043, "O": 0.062}, "rms_displacement_by_axis_at_298_K_Å": {"P": {"a": 0.078, "b": 0.082, "c": 0.1}, "O": {"a": 0.11, "b": 0.116, "c": 0.117}}}, "measured": ["Measured on P2O5 (amorphous): Debye temperature 307 K (from elastic constants).", "Measured: heat capacity 204.8 J/(mol K) for P4O10 (orthorhombic, 298 K).", "Measured: heat capacity 14.63 J/(K·mol of atoms) (orthorhombic, 298 K).", "Measured: heat capacity 204.8 J/(mol K) for P4O10, or 14.63 J/(K·mol of atoms) (orthorhombic, 298 K).", "Measured on P4O10 (hexagonal, R3c): standard entropy 231 J/(mol K) (298 K).", "Measured on P4O10 (hexagonal, R3c): standard entropy 228.86 J/(mol K) (298.15 K).", "Measured on P4O10 (trigonal, R3c): standard entropy 229 J/(mol K), or 16.4 J/(K·mol of atoms) (298 K)."], "ground_state": {"method": "r²SCAN", "program": "dft", "energy_above_hull_meV_per_atom": 7, "magnetic_order": "none"}, "notes_on_the_results": {"notes": ["For the interpolation, each force constant, apart from the dipoles' part, which is summed by Ewald's method, is shared among its pair's periodic images, with weights that fall as the seventh power of their distance, and the shares are then adjusted to meet Born and Huang's conditions of rotational invariance and zero stress. That leaves the modes at the superlattice's own wavevectors as they were calculated.", "Calculated apart, the lowest mode is 29 cm⁻¹ at q = (0, 0, 1/4), where the interpolation gives 25.", "The zone's boundary is listed only where a wave doubles the cell. The softest mode there has 60% of its kinetic energy on O and 40% on P. O moves furthest.", "The dispersion's lines are in the reciprocal axes of the conventional cell, and run from Γ up to the wave that doubles the primitive cell. A point with * is interpolated, which is least sure for the lowest branches, and can make a real mode imaginary, or an imaginary one real. At ζ = 0 the longitudinal modes have their shift for that direction. On a superlattice under 10 Å across, a low mode with * can be off by half or more, as one was in our test of HfVGe.", "The remaining notes are on the crystal's structure and ground state.", "The crystal's relaxation began in space group P1 with 14 atoms in the primitive cell, and ended within 0.03 Å of the higher symmetry of space group Fdd2.", "The crystal lies 7 meV per atom above another structure of this formula, a measured one (COD 2003536) in space group Pnma, whose strongest bonds, judged by their lengths, form layers."]}, "run_times": {"this_property": ["r²SCAN single point, 24 runs (14 atoms): from 16 s to 31 s (both of those: 72 k-points) on 4 vCPUs (Intel Xeon), summing to 9.9 min.", "r²SCAN single point, 86 runs: from 6 s (28 atoms, 36 k-points) to 85 s (112 atoms, 12 k-points) on 16 vCPUs, summing to 26 min.", "r²SCAN DFPT permittivity and Born charges with their ground state (14 atoms, 48 k-points, further k-points of its own for the field's response): 21 s on 16 vCPUs (Intel Xeon).", "phonopy, phonon spectrum and thermal properties from given force constants (14 atoms): 5 s on 4 vCPUs (AMD EPYC).", "phonopy, phonon spectrum and thermal properties from given force constants (14 atoms): 33 s on 1 vCPU (Intel Xeon).", "phonopy, phonon density of states from given force constants (14 atoms): 12 s on 1 vCPU (Intel Xeon).", "phonopy, phonon dispersion from given force constants (14 atoms): 1 s on 1 vCPU (Intel Xeon).", "Together these used 7.7 vCPU-hours."]}}